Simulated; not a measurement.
{"formula": "BaGeS3", "space_group": "P2_1/c", "property": "infrared spectrum", "method": {"name": "r²SCAN+rVV10, from the harmonic vibrations at Γ and the Born charges, with the response to a field in r²SCAN", "program": "dft", "known_error": "In our tests of r²SCAN on 200 measured infrared and Raman lines of 41 crystals, half of the frequencies were within 1.6% and nine in ten within 7%, soft ones worst, but no intensity was compared with a measurement."}, "notes": ["By symmetry, the optical modes are 30Ag + 30Bg, seen in Raman spectra alone; and 29Au + 28Bu, seen in infrared spectra alone.", "Only a few kinds of bond are examined in naming a mode's motion, so it may also stretch others.", "The lines are at their harmonic, transverse frequencies. Stability away from Γ wasn't calculated. Intensities are areas, averaged over directions and for a mole of the formula as it's written. A relative one has the largest as 100, and is null where symmetry forbids the line. Brackets give the direction of the field that is absorbed. Only the main shares of the kinetic energy are given.", "The remaining notes are on the crystal's structure and ground state.", "The gap in r²SCAN+rVV10 is typically 20 to 30% too narrow, by our tests."], "values": {"infrared_active_lines": 57, "strongest_line_cm-1": 425, "its_intensity_km_per_mol": 270, "total_intensity_km_per_mol": 1485, "highest_polar_longitudinal_frequency_cm-1": 451, "lines": [{"frequency_cm-1": 24, "symmetry": "Bu (⊥ b)", "relative_intensity": 3, "raman_active": false, "kinetic_energy": "Ba 44%, S 31%, Ge 26%"}, {"frequency_cm-1": 29, "symmetry": "Bu (⊥ b)", "relative_intensity": 6, "raman_active": false, "kinetic_energy": "Ba 70%, S 27%"}, {"frequency_cm-1": 29, "symmetry": "Au (∥ b)", "relative_intensity": 0, "raman_active": false, "kinetic_energy": "Ba 51%, S 26%, Ge 22%"}, {"frequency_cm-1": 32, "symmetry": "Au (∥ b)", "relative_intensity": 0, "raman_active": false, "kinetic_energy": "Ba 74%, S 21%"}, {"frequency_cm-1": 34, "symmetry": "Au (∥ b)", "relative_intensity": 0, "raman_active": false, "kinetic_energy": "Ba 72%, S 22%"}, {"frequency_cm-1": 43, "symmetry": "Ag", "relative_intensity": null, "raman_active": true, "kinetic_energy": "Ba 77%, S 18%"}, {"frequency_cm-1": 47, "symmetry": "Ag", "relative_intensity": null, "raman_active": true, "kinetic_energy": "Ba 59%, S 27%"}, {"frequency_cm-1": 50, "symmetry": "Bg", "relative_intensity": null, "raman_active": true, "kinetic_energy": "Ba 46%, S 29%, Ge 25%"}, {"frequency_cm-1": 51, "symmetry": "Bg", "relative_intensity": null, "raman_active": true, "kinetic_energy": "S 35%, Ba 34%, Ge 31%"}, {"frequency_cm-1": 52, "symmetry": "Bu (⊥ b)", "relative_intensity": 0, "raman_active": false, "kinetic_energy": "Ba 87%"}, {"frequency_cm-1": 53, "symmetry": "Ag", "relative_intensity": null, "raman_active": true, "kinetic_energy": "Ba 70%, S 19%"}, {"frequency_cm-1": 54, "symmetry": "Bg", "relative_intensity": null, "raman_active": true, "kinetic_energy": "Ba 72%, S 17%"}, {"frequency_cm-1": 55, "symmetry": "Bu (⊥ b)", "relative_intensity": 0, "raman_active": false, "kinetic_energy": "Ba 90%"}, {"frequency_cm-1": 56, "symmetry": "Ag", "relative_intensity": null, "raman_active": true, "kinetic_energy": "Ba 73%, S 18%"}, {"frequency_cm-1": 58, "symmetry": "Bg", "relative_intensity": null, "raman_active": true, "kinetic_energy": "Ba 87%"}, {"frequency_cm-1": 61, "symmetry": "Ag", "relative_intensity": null, "raman_active": true, "kinetic_energy": "Ge 38%, Ba 33%, S 28%"}, {"frequency_cm-1": 61, "symmetry": "Bg", "relative_intensity": null, "raman_active": true, "kinetic_energy": "Ba 86%"}, {"frequency_cm-1": 63, "symmetry": "Bg", "relative_intensity": null, "raman_active": true, "kinetic_energy": "Ba 87%"}, {"frequency_cm-1": 64, "symmetry": "Ag", "relative_intensity": null, "raman_active": true, "kinetic_energy": "Ge 52%, S 35%"}, {"frequency_cm-1": 71, "symmetry": "Au (∥ b)", "relative_intensity": 0, "raman_active": false, "kinetic_energy": "Ba 47%, S 27%, Ge 26%"}, {"frequency_cm-1": 73, "symmetry": "Au (∥ b)", "relative_intensity": 1, "raman_active": false, "kinetic_energy": "Ba 49%, S 26%, Ge 25%"}, {"frequency_cm-1": 73, "symmetry": "Ag", "relative_intensity": null, "raman_active": true, "kinetic_energy": "Ba 58%, Ge 21%, S 20%"}, {"frequency_cm-1": 78, "symmetry": "Bu (⊥ b)", "relative_intensity": 0, "raman_active": false, "kinetic_energy": "Ge 56%, S 40%"}, {"frequency_cm-1": 80, "symmetry": "Bg", "relative_intensity": null, "raman_active": true, "kinetic_energy": "S 47%, Ba 27%, Ge 26%"}, {"frequency_cm-1": 81, "symmetry": "Bg", "relative_intensity": null, "raman_active": true, "kinetic_energy": "S 46%, Ba 28%, Ge 25%"}, {"frequency_cm-1": 81, "symmetry": "Ag", "relative_intensity": null, "raman_active": true, "kinetic_energy": "Ba 80%, S 15%"}, {"frequency_cm-1": 86, "symmetry": "Bu (⊥ b)", "relative_intensity": 12, "raman_active": false, "kinetic_energy": "Ba 40%, Ge 31%, S 29%"}, {"frequency_cm-1": 87, "symmetry": "Au (∥ b)", "relative_intensity": 8, "raman_active": false, "kinetic_energy": "Ba 57%, Ge 23%, S 20%"}, {"frequency_cm-1": 88, "symmetry": "Au (∥ b)", "relative_intensity": 0, "raman_active": false, "kinetic_energy": "Ba 55%, Ge 25%, S 20%"}, {"frequency_cm-1": 97, "symmetry": "Bg", "relative_intensity": null, "raman_active": true, "kinetic_energy": "S 36%, Ge 36%, Ba 28%"}, {"frequency_cm-1": 98, "symmetry": "Ag", "relative_intensity": null, "raman_active": true, "kinetic_energy": "S 54%, Ge 27%, Ba 19%"}, {"frequency_cm-1": 98, "symmetry": "Bg", "relative_intensity": null, "raman_active": true, "kinetic_energy": "S 37%, Ge 35%, Ba 28%"}, {"frequency_cm-1": 98, "symmetry": "Bu (⊥ b)", "relative_intensity": 8, "raman_active": false, "kinetic_energy": "Ba 57%, S 32%"}, {"frequency_cm-1": 99, "symmetry": "Bu (⊥ b)", "relative_intensity": 21, "raman_active": false, "kinetic_energy": "Ba 47%, S 32%, Ge 20%"}, {"frequency_cm-1": 99, "symmetry": "Ag", "relative_intensity": null, "raman_active": true, "kinetic_energy": "S 49%, Ge 26%, Ba 24%"}, {"frequency_cm-1": 107, "symmetry": "Au (∥ b)", "relative_intensity": 2, "raman_active": false, "kinetic_energy": "Ba 46%, S 39%, Ge 15%"}, {"frequency_cm-1": 107, "symmetry": "Au (∥ b)", "relative_intensity": 0, "raman_active": false, "kinetic_energy": "Ba 44%, S 39%, Ge 16%"}, {"frequency_cm-1": 116, "symmetry": "Ag", "relative_intensity": null, "raman_active": true, "kinetic_energy": "S 45%, Ge 38%, Ba 17%"}, {"frequency_cm-1": 117, "symmetry": "Ag", "relative_intensity": null, "raman_active": true, "kinetic_energy": "S 41%, Ge 41%, Ba 18%"}, {"frequency_cm-1": 125, "symmetry": "Au (∥ b)", "relative_intensity": 0, "raman_active": false, "kinetic_energy": "S 56%, Ge 39%"}, {"frequency_cm-1": 126, "symmetry": "Au (∥ b)", "relative_intensity": 0, "raman_active": false, "kinetic_energy": "S 49%, Ge 47%"}, {"frequency_cm-1": 127, "symmetry": "Bu (⊥ b)", "relative_intensity": 0, "raman_active": false, "kinetic_energy": "S 76%, Ba 16%"}, {"frequency_cm-1": 129, "symmetry": "Bu (⊥ b)", "relative_intensity": 2, "raman_active": false, "kinetic_energy": "S 68%, Ba 22%"}, {"frequency_cm-1": 132, "symmetry": "Bg", "relative_intensity": null, "raman_active": true, "kinetic_energy": "S 65%, Ge 19%, Ba 16%"}, {"frequency_cm-1": 134, "symmetry": "Bg", "relative_intensity": null, "raman_active": true, "kinetic_energy": "S 64%, Ge 21%, Ba 16%"}, {"frequency_cm-1": 134, "symmetry": "Bu (⊥ b)", "relative_intensity": 0, "raman_active": false, "kinetic_energy": "S 59%, Ge 40%"}, {"frequency_cm-1": 135, "symmetry": "Bu (⊥ b)", "relative_intensity": 0, "raman_active": false, "kinetic_energy": "S 61%, Ge 33%"}, {"frequency_cm-1": 137, "symmetry": "Ag", "relative_intensity": null, "raman_active": true, "kinetic_energy": "S 76%, Ba 19%"}, {"frequency_cm-1": 137, "symmetry": "Bg", "relative_intensity": null, "raman_active": true, "kinetic_energy": "S 57%, Ge 28%, Ba 16%"}, {"frequency_cm-1": 138, "symmetry": "Au (∥ b)", "relative_intensity": 0, "raman_active": false, "kinetic_energy": "S 70%, Ge 20%"}, {"frequency_cm-1": 140, "symmetry": "Au (∥ b)", "relative_intensity": 1, "raman_active": false, "kinetic_energy": "S 77%"}, {"frequency_cm-1": 140, "symmetry": "Ag", "relative_intensity": null, "raman_active": true, "kinetic_energy": "S 84%"}, {"frequency_cm-1": 141, "symmetry": "Bg", "relative_intensity": null, "raman_active": true, "kinetic_energy": "S 53%, Ge 34%"}, {"frequency_cm-1": 170, "symmetry": "Bg", "relative_intensity": null, "raman_active": true, "kinetic_energy": "S 92%"}, {"frequency_cm-1": 171, "symmetry": "Au (∥ b)", "relative_intensity": 0, "raman_active": false, "kinetic_energy": "S 72%, Ge 23%"}, {"frequency_cm-1": 171, "symmetry": "Bu (⊥ b)", "relative_intensity": 0, "raman_active": false, "kinetic_energy": "S 86%"}, {"frequency_cm-1": 172, "symmetry": "Au (∥ b)", "relative_intensity": 0, "raman_active": false, "kinetic_energy": "S 72%, Ge 23%"}, {"frequency_cm-1": 172, "symmetry": "Bu (⊥ b)", "relative_intensity": 8, "raman_active": false, "kinetic_energy": "S 88%"}, {"frequency_cm-1": 173, "symmetry": "Ag", "relative_intensity": null, "raman_active": true, "kinetic_energy": "S 75%, Ge 23%"}, {"frequency_cm-1": 176, "symmetry": "Bg", "relative_intensity": null, "raman_active": true, "kinetic_energy": "S 93%"}, {"frequency_cm-1": 177, "symmetry": "Ag", "relative_intensity": null, "raman_active": true, "kinetic_energy": "S 64%, Ge 30%"}, {"frequency_cm-1": 186, "symmetry": "Ag", "relative_intensity": null, "raman_active": true, "kinetic_energy": "S 85%"}, {"frequency_cm-1": 187, "symmetry": "Au (∥ b)", "relative_intensity": 48, "raman_active": false, "kinetic_energy": "S 80%, Ge 15%"}, {"frequency_cm-1": 188, "symmetry": "Ag", "relative_intensity": null, "raman_active": true, "kinetic_energy": "S 89%"}, {"frequency_cm-1": 188, "symmetry": "Au (∥ b)", "relative_intensity": 25, "raman_active": false, "kinetic_energy": "S 84%"}, {"frequency_cm-1": 189, "symmetry": "Bu (⊥ b)", "relative_intensity": 31, "raman_active": false, "kinetic_energy": "S 82%"}, {"frequency_cm-1": 200, "symmetry": "Bg", "relative_intensity": null, "raman_active": true, "kinetic_energy": "S 83%, Ge 15%"}, {"frequency_cm-1": 200, "symmetry": "Bg", "relative_intensity": null, "raman_active": true, "kinetic_energy": "S 84%"}, {"frequency_cm-1": 203, "symmetry": "Ag", "relative_intensity": null, "raman_active": true, "kinetic_energy": "S 82%, Ge 17%"}, {"frequency_cm-1": 203, "symmetry": "Bu (⊥ b)", "relative_intensity": 1, "raman_active": false, "kinetic_energy": "S 89%"}, {"frequency_cm-1": 204, "symmetry": "Au (∥ b)", "relative_intensity": 8, "raman_active": false, "kinetic_energy": "S 86%"}, {"frequency_cm-1": 204, "symmetry": "Ag", "relative_intensity": null, "raman_active": true, "kinetic_energy": "S 78%, Ge 20%"}, {"frequency_cm-1": 206, "symmetry": "Au (∥ b)", "relative_intensity": 22, "raman_active": false, "kinetic_energy": "S 85%"}, {"frequency_cm-1": 206, "symmetry": "Bg", "relative_intensity": null, "raman_active": true, "kinetic_energy": "S 70%, Ge 28%"}, {"frequency_cm-1": 208, "symmetry": "Bu (⊥ b)", "relative_intensity": 6, "raman_active": false, "kinetic_energy": "S 71%, Ge 28%"}, {"frequency_cm-1": 208, "symmetry": "Bg", "relative_intensity": null, "raman_active": true, "kinetic_energy": "S 72%, Ge 26%"}, {"frequency_cm-1": 210, "symmetry": "Ag", "relative_intensity": null, "raman_active": true, "kinetic_energy": "S 89%"}, {"frequency_cm-1": 213, "symmetry": "Bu (⊥ b)", "relative_intensity": 2, "raman_active": false, "kinetic_energy": "S 68%, Ge 31%"}, {"frequency_cm-1": 213, "symmetry": "Au (∥ b)", "relative_intensity": 0, "raman_active": false, "kinetic_energy": "S 87%"}, {"frequency_cm-1": 214, "symmetry": "Au (∥ b)", "relative_intensity": 4, "raman_active": false, "kinetic_energy": "S 87%"}, {"frequency_cm-1": 217, "symmetry": "Bu (⊥ b)", "relative_intensity": 33, "raman_active": false, "kinetic_energy": "S 82%"}, {"frequency_cm-1": 221, "symmetry": "Bu (⊥ b)", "relative_intensity": 6, "raman_active": false, "kinetic_energy": "S 86%"}, {"frequency_cm-1": 223, "symmetry": "Ag", "relative_intensity": null, "raman_active": true, "kinetic_energy": "S 87%"}, {"frequency_cm-1": 223, "symmetry": "Bg", "relative_intensity": null, "raman_active": true, "kinetic_energy": "S 92%"}, {"frequency_cm-1": 225, "symmetry": "Bg", "relative_intensity": null, "raman_active": true, "kinetic_energy": "S 92%"}, {"frequency_cm-1": 312, "symmetry": "Au (∥ b)", "relative_intensity": 6, "raman_active": false, "kinetic_energy": "S 87%", "motion": "stretches Ge–S"}, {"frequency_cm-1": 313, "symmetry": "Au (∥ b)", "relative_intensity": 5, "raman_active": false, "kinetic_energy": "S 87%", "motion": "stretches Ge–S"}, {"frequency_cm-1": 313, "symmetry": "Ag", "relative_intensity": null, "raman_active": true, "kinetic_energy": "S 86%", "motion": "stretches Ge–S"}, {"frequency_cm-1": 314, "symmetry": "Ag", "relative_intensity": null, "raman_active": true, "kinetic_energy": "S 86%", "motion": "stretches Ge–S"}, {"frequency_cm-1": 349, "symmetry": "Au (∥ b)", "relative_intensity": 25, "raman_active": false, "kinetic_energy": "S 84%, Ge 16%", "motion": "stretches Ge–S"}, {"frequency_cm-1": 349, "symmetry": "Ag", "relative_intensity": null, "raman_active": true, "kinetic_energy": "S 84%, Ge 16%", "motion": "stretches Ge–S"}, {"frequency_cm-1": 349, "symmetry": "Au (∥ b)", "relative_intensity": 37, "raman_active": false, "kinetic_energy": "S 84%, Ge 16%", "motion": "stretches Ge–S"}, {"frequency_cm-1": 350, "symmetry": "Ag", "relative_intensity": null, "raman_active": true, "kinetic_energy": "S 84%, Ge 16%", "motion": "stretches Ge–S"}, {"frequency_cm-1": 358, "symmetry": "Bg", "relative_intensity": null, "raman_active": true, "kinetic_energy": "S 86%", "motion": "stretches Ge–S"}, {"frequency_cm-1": 358, "symmetry": "Bg", "relative_intensity": null, "raman_active": true, "kinetic_energy": "S 86%", "motion": "stretches Ge–S"}, {"frequency_cm-1": 359, "symmetry": "Bu (⊥ b)", "relative_intensity": 13, "raman_active": false, "kinetic_energy": "S 86%", "motion": "stretches Ge–S"}, {"frequency_cm-1": 360, "symmetry": "Bu (⊥ b)", "relative_intensity": 0, "raman_active": false, "kinetic_energy": "S 84%, Ge 16%", "motion": "stretches Ge–S"}, {"frequency_cm-1": 367, "symmetry": "Bg", "relative_intensity": null, "raman_active": true, "kinetic_energy": "S 72%, Ge 27%", "motion": "stretches Ge–S"}, {"frequency_cm-1": 368, "symmetry": "Bg", "relative_intensity": null, "raman_active": true, "kinetic_energy": "S 72%, Ge 28%", "motion": "stretches Ge–S"}, {"frequency_cm-1": 369, "symmetry": "Bu (⊥ b)", "relative_intensity": 31, "raman_active": false, "kinetic_energy": "S 69%, Ge 31%", "motion": "stretches Ge–S"}, {"frequency_cm-1": 373, "symmetry": "Bu (⊥ b)", "relative_intensity": 5, "raman_active": false, "kinetic_energy": "S 90%", "motion": "stretches Ge–S"}, {"frequency_cm-1": 382, "symmetry": "Bg", "relative_intensity": null, "raman_active": true, "kinetic_energy": "S 83%, Ge 17%", "motion": "stretches Ge–S"}, {"frequency_cm-1": 382, "symmetry": "Bg", "relative_intensity": null, "raman_active": true, "kinetic_energy": "S 82%, Ge 18%", "motion": "stretches Ge–S"}, {"frequency_cm-1": 386, "symmetry": "Bu (⊥ b)", "relative_intensity": 31, "raman_active": false, "kinetic_energy": "S 85%", "motion": "stretches Ge–S"}, {"frequency_cm-1": 401, "symmetry": "Bu (⊥ b)", "relative_intensity": 16, "raman_active": false, "kinetic_energy": "S 68%, Ge 31%", "motion": "stretches Ge–S"}, {"frequency_cm-1": 405, "symmetry": "Au (∥ b)", "relative_intensity": 4, "raman_active": false, "kinetic_energy": "S 77%, Ge 23%", "motion": "stretches Ge–S"}, {"frequency_cm-1": 405, "symmetry": "Au (∥ b)", "relative_intensity": 5, "raman_active": false, "kinetic_energy": "S 76%, Ge 23%", "motion": "stretches Ge–S"}, {"frequency_cm-1": 406, "symmetry": "Ag", "relative_intensity": null, "raman_active": true, "kinetic_energy": "S 78%, Ge 22%", "motion": "stretches Ge–S"}, {"frequency_cm-1": 409, "symmetry": "Ag", "relative_intensity": null, "raman_active": true, "kinetic_energy": "S 78%, Ge 22%", "motion": "stretches Ge–S"}, {"frequency_cm-1": 424, "symmetry": "Ag", "relative_intensity": null, "raman_active": true, "kinetic_energy": "S 62%, Ge 38%", "motion": "stretches Ge–S"}, {"frequency_cm-1": 425, "symmetry": "Bu (⊥ b)", "relative_intensity": 100, "raman_active": false, "kinetic_energy": "S 62%, Ge 38%", "motion": "stretches Ge–S"}, {"frequency_cm-1": 427, "symmetry": "Bu (⊥ b)", "relative_intensity": 11, "raman_active": false, "kinetic_energy": "S 62%, Ge 38%", "motion": "stretches Ge–S"}, {"frequency_cm-1": 431, "symmetry": "Ag", "relative_intensity": null, "raman_active": true, "kinetic_energy": "S 62%, Ge 38%", "motion": "stretches Ge–S"}, {"frequency_cm-1": 440, "symmetry": "Au (∥ b)", "relative_intensity": 0, "raman_active": false, "kinetic_energy": "S 64%, Ge 36%", "motion": "stretches Ge–S"}, {"frequency_cm-1": 440, "symmetry": "Au (∥ b)", "relative_intensity": 0, "raman_active": false, "kinetic_energy": "S 64%, Ge 36%", "motion": "stretches Ge–S"}, {"frequency_cm-1": 449, "symmetry": "Bg", "relative_intensity": null, "raman_active": true, "kinetic_energy": "S 64%, Ge 36%", "motion": "stretches Ge–S"}, {"frequency_cm-1": 449, "symmetry": "Bg", "relative_intensity": null, "raman_active": true, "kinetic_energy": "S 64%, Ge 36%", "motion": "stretches Ge–S"}]}, "structure": {"cell": {"a": 15.248, "b": 5.764, "c": 13.397, "beta": 115.77}, "sites": [["Ba", "4e", 0.1365, 0.241, 0.106], ["Ba", "4e", 0.363, 0.7472, 0.4696], ["Ge", "4e", 0.0751, 0.6547, 0.3064], ["Ge", "4e", 0.4253, 0.1572, 0.7328], ["S", "4e", 0.0773, 0.2413, 0.8154], ["S", "4e", 0.1026, 0.7495, 0.4746], ["S", "4e", 0.1793, 0.7389, 0.2418], ["S", "4e", 0.3219, 0.2436, 0.5651], ["S", "4e", 0.3984, 0.2503, 0.8744], ["S", "4e", 0.4222, 0.7388, 0.2378]], "relaxed_in": "r²SCAN+rVV10", "starting_structure": "a calculated one from the Materials Project"}, "ground_state": {"method": "r²SCAN+rVV10", "program": "dft", "energy_above_hull_meV_per_atom": 0, "magnetic_order": "none"}, "notes_on_the_results": {"notes": ["The Born charges, as means over directions and each element's atoms, are 2.77 for Ba, 2.77 for Ge and −1.85 for S. A line's dipole needn't follow from the mean Born charges, since their principal values run from −2.63 to −1.22 for S."]}, "run_times": {"this_property": ["r²SCAN+rVV10 finite-difference Γ-point phonons with their ground state (40 atoms, 18 k-points): 9.2 min on 16 vCPUs (AMD EPYC).", "r²SCAN DFPT permittivity and Born charges with their ground state (40 atoms, 18 k-points, further k-points of its own for the field's response): 3.0 min on 16 vCPUs (Intel Xeon).", "Together these used 3.3 vCPU-hours."]}}